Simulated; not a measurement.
{"formula": "Cu2Cl3", "space_group": "Cc", "property": "relaxed structure and formation energy", "method": {"name": "r²SCAN+U (U = 3 eV on Cu)", "program": "dft", "known_error": "On oxides, oxysalts and halides of mono- and divalent Cu in our tests, each left out of the fit of its elements' energies, it missed measured formation enthalpies by 0.02 eV per atom on average. Its competing phases and elements may have used any of our builds. Put on one zero, their energies agreed within 0.13 meV per atom in nine of ten, but about one magnetic run in fifty ended in another state."}, "notes": ["A learned potential took the relaxation's first steps, and DFT finished it. No distortion of lower symmetry was looked for, except any that an order of spins or orbitals brings, so the crystal may be unstable against one.", "The energies of the metals with a U, and of O₂, F₂ and Cl₂, each have a shift that is fitted to measured formation enthalpies.", "A label such as Cu1 counts that element's sites, in the structure's order.", "The formation energy is relative to Cu's fitted energy and Cl₂'s fitted energy.", "In our tests on five chlorides and bromides, the gap in r²SCAN with a U was up to 1.5 eV too narrow.", "r²SCAN+U can choose the wrong magnetic order, or give one to a crystal that really has none."], "caution": "Some of these results are doubtful; see the notes after them.", "structure": {"cell": {"a": 6.285, "b": 11.275, "c": 6.438, "beta": 107.21}, "sites": [["Cu", "4a", 0, 0.0705, 0], ["Cu", "4a", 0.0592, 0.2761, 0.5045], ["Cl", "4a", 0.1536, 0.0848, 0.3637], ["Cl", "4a", 0.1503, 0.4139, 0.3057], ["Cl", "4a", 0.1755, 0.2383, 0.8656]], "relaxed_in": "r²SCAN+U (U = 3 eV on Cu)", "before_relaxation": {"source": "a calculated one from the Alexandria database", "space_group": "Cc", "cell": {"a": 6.633, "b": 11.517, "c": 6.505, "beta": 109.62}, "sites": [["Cu", "4a", 0, 0.0811, 0], ["Cu", "4a", 0.028, 0.2555, 0.5089], ["Cl", "4a", 0.1236, 0.0827, 0.3763], ["Cl", "4a", 0.143, 0.4079, 0.3696], ["Cl", "4a", 0.1549, 0.2373, 0.8817]]}}, "values": {"formation_energy_eV_per_atom": -0.687, "energy_above_hull_meV_per_atom": 50, "band_gap_eV": 0.15, "gap_is_direct": false, "least_direct_gap_eV": 0.23, "density_g_per_cm3": 3.56, "volume_Å3_per_atom": 21.79, "magnetic_order": "ferromagnetic", "kind_of_order_is_decided_in_this_method": true, "net_moment_μB_per_formula_unit": 1.0, "dimensions_of_bonding": 3, "is_polar": true, "nearest_neighbours_Å": {"Cu–Cl": 2.19}, "neighbours": {"Cu1": "4 Cl at 2.19 to 2.47 Å [CuCl₄ tetrahedron, uneven bonds, angles 100 to 129°]", "Cu2": "4 Cl at 2.19 to 2.48 Å [CuCl₄, with angles of 98 to 132°]", "Cl1": "3 Cu (1 at 2.26, 1 at 2.30 and 1 at 2.48 Å)", "Cl2": "2 Cu at 2.19 Å (97° apart)", "Cl3": "3 Cu (1 at 2.26, 1 at 2.32 and 1 at 2.47 Å)"}, "shortest_distances_of_other_pairs_Å": {"Cu–Cu": 3.27}, "lowest_mixture_of_other_formulas": [{"formula": "CuCl2", "space_group": "C2/m", "share_of_atoms": 0.6, "formation_energy_eV_per_atom": -0.75, "structure_is_from": "the Materials Project"}, {"formula": "CuCl", "space_group": "F-43m", "share_of_atoms": 0.4, "formation_energy_eV_per_atom": -0.719, "structure_is_from": "the Materials Project"}], "energy_above_that_mixture_meV_per_atom": 50}, "notes_on_the_results": {"notes": ["The hull is built from a list of measured and predicted phases of these elements, in the same method. Most of those were relaxed by a learned potential and then loosely by DFT, which in a few left the potential's cell as it was. Where a further search of such a phase's structure and magnetic order ended lower and lowers the hull, that result counts.", "The crystal's relaxation moved far from the starting structure.", "Through its 4 Cl, each Cu shares corners with 7 Cu (Cu–Cl–Cu 97 to 118°).", "Another structure of this formula, one built by analogy with a form of Ag₂Cl₃, in space group P-1, lies 44 meV per atom below the crystal. That structure has a formation energy of −0.732 eV per atom and 20.2 Å³ per atom, and is listed with 10 atoms in its primitive cell. On its own mesh of k-points, that structure's gap is 0.6 eV in r²SCAN+U (a full calculation may find another magnetic order, and a gap that differs by about 1 eV).", "Occupations of the d shells' natural orbitals, out of 1 for each spin, with U = 3 eV on Cu: Cu1, majority 1.00 × 3, 0.99 × 2 and minority 1.00 × 2, 0.99 × 2, 0.69; Cu2, majority 1.00 × 3, 0.99 × 2 and minority 1.00, 0.99 × 2, 0.98, 0.70.", "The electrons with a U may settle in several states, and this is the lowest that a search found in this cell.", "The band gap is indirect, from Γ to the zone-boundary point k = (0.5, 0.5, 0). Both edges of the gap belong to the minority spin. The least direct gap within one spin lies at a point near k = (0.26, 0.32, −0.08). Here k is in the reciprocal axes of the conventional cell."]}, "run_times": {"relaxation_and_ground_state": ["The learned potential PET-MAD, first guess at the structure, which DFT may not use (10 atoms): 15 s on 4 vCPUs (AMD EPYC).", "r²SCAN+U single point, 9 runs (10 atoms): from 20 s (3×3×3 k-mesh, spin-polarised, light settings) to 52 s (36 k-points, spin-polarised) on 4 vCPUs (Intel Xeon), summing to 5.7 min.", "r²SCAN+U single point, 13 runs (spin-polarised): from 20 s (10 atoms, 100 k-points, light settings) to 71 s (20 atoms, 64 k-points, light settings) on 16 vCPUs, summing to 7.8 min.", "r²SCAN+U search for the lowest filling of the orbitals, 2 runs (10 atoms, 18 k-points, spin-polarised, light settings): 35 s to 9.1 min each on 4 vCPUs (Intel Xeon).", "r²SCAN+U relaxation (10 atoms, 192 k-points, spin-polarised, 9 steps): 95 s on 16 vCPUs (Intel Xeon).", "r²SCAN+U single point (10 atoms, 100 k-points, spin-polarised, light settings): 2.6 min on 4 vCPUs (Intel Xeon).", "r²SCAN+U single point, 3 runs (spin-polarised, light settings): from 49 s (10 atoms, 100 k-points) to 2.7 min (20 atoms, 64 k-points) on 16 vCPUs (Intel Xeon), summing to 5.5 min.", "r²SCAN+U single point with band energies, 3 runs (10 atoms, 192 k-points, spin-polarised): from 12 s (bands at 15 k-points) to 38 s (bands at 50 k-points) on 16 vCPUs, summing to 77 s.", "Together these used 5.5 vCPU-hours."]}}